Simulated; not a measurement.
{"formula": "Mn2NiSb6", "space_group": "P-31m", "property": "magnetic ground state among collinear orders", "method": {"name": "r²SCAN", "program": "dft", "known_error": "On metals of V to Ni other than oxides and halides in our tests, it told rightly whether a magnet has a net moment or is an antiferromagnet in 82 of 96, made strong magnets' net moments 14% too large on average, and gave moments to 13 of 22 that have no magnetic order. Its competing phases and elements may have used any of our builds. Put on one zero, their energies agreed within 0.13 meV per atom in nine of ten, but about one magnetic run in fifty ended in another state."}, "notes": ["The moments are spins alone, and a site's is that within a sphere whose radius is about 0.4 of its atom's shortest bond.", "The values with spin–orbit coupling rest on a further run, with no atom moved and the spins started along c. All the others leave it out.", "Plain r²SCAN's moments in the antiferromagnetic metals that we tested were about right where the measured ones are large, but 1 to 2 μB too high where those are about 2 μB or less. Plain r²SCAN also gives moments, small or large, to many metals that have no magnetic order."], "caution": "Some of these results are doubtful; see the notes after them.", "structure": {"cell": {"a": 6.677, "c": 5.443}, "sites": [["Mn", "2c", "1/3", "2/3", 0], ["Ni", "1b", 0, 0, 0.5], ["Sb", "6k", 0.3516, 0, 0.2911]], "relaxed_in": "r²SCAN", "starting_structure": "a calculated one from the Alexandria database"}, "values": {"magnetic_order": "antiferromagnetic", "kind_of_order_is_decided_in_this_method": true, "net_moment_μB_per_formula_unit": 0.0, "site_moments_μB": {"Mn": [3.44, -3.44], "Sb": [0.09, -0.09]}, "with_spin_orbit": {"sizes_of_spin_moments_μB": {"Mn": 3.45}}, "without_it_on_the_same_k_points": {"sizes_of_spin_moments_μB": {"Mn": 3.45}}, "list_of_orders": [{"order": "the ground state's order (spins opposed in none of the Mn–Mn pairs at 3.80 Å and all at 5.50 Å)", "energy_meV_per_magnetic_atom": -53}, {"order": "spins opposed in 2/3 of the Mn–Mn pairs at 3.80 Å and none at 5.50 Å", "energy_meV_per_magnetic_atom": -19.7}, {"order": "spins opposed in 1/3 of the Mn–Mn pairs at 3.80 Å and none at 5.50 Å", "energy_meV_per_magnetic_atom": -18.7}, {"order": "spins opposed in 1/3 of the Mn–Mn pairs at 3.80 Å and all at 5.50 Å", "energy_meV_per_magnetic_atom": -17.4}, {"order": "parallel spins", "energy_meV_per_magnetic_atom": 0}, {"order": "spins opposed in all of the Mn–Mn pairs at 3.80 Å and all at 5.50 Å", "energy_meV_per_magnetic_atom": 8.2}]}, "ground_state": {"method": "r²SCAN", "program": "dft", "energy_above_hull_meV_per_atom": 144}, "notes_on_the_results": {"notes": ["By their coarse meshes of k-points, the list's energies can be several meV off.", "Spins are parallel out to 3.85 Å, and opposed in all of the Mn–Mn pairs at 5.44 Å and in half at 6.67 Å. The spins form alternating (001) layers, 5.4 Å apart.", "This is the lowest state found from eight collinear starts. The list's distances and energies, per Mn, are from rougher runs with fewer k-points, on the structure relaxed from parallel spins. With the two compared states relaxed and with the full k-points, this state lies 84 meV per Mn below parallel spins. The list leaves out further states, from +11.0 up."]}}